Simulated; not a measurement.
{"what": "The passage of one Pd atom through monolayer 1H-NbS₂ with two S vacancies, one in each face and as close as they can be.", "series": ["Metals through monolayer 1H-NbS₂ with two S vacancies, one in each face and as close as they can be (the metal changes)", "Pd through openings in monolayer 1H-NbS₂ (the opening changes)", "Pd through sheets with two chalcogen vacancies, one in each face and as close as they can be (the sheet changes)"], "method": "Plane-wave PAW DFT in our DFT code, with a smooth cutoff about 390 eV, Gaussian smearing of 0.1 eV, a dipole correction and a search for lower electronic states at each minimum and top. Structures, and every value that names no other method, are from rev-vdW-DF2 on a shifted 2×2 k-mesh, at its own lattice constant. The values of r²SCAN+rVV10, RPBE are single points at those structures, and not their own minima or saddles. RPBE has no dispersion. In our tests r²SCAN+rVV10 made cells of this sheet magnetic with no guest, which is probably false and makes that method's values noisy. Each value under energies includes the change that rev-vdW-DF2 gave on a shifted 4×4 k-mesh. The periodic cell is neutral, with one guest, and the sheet free-standing, with no substrate, metal film or field. Energies are static, with no zero-point or thermal terms, and with collinear spin and no spin–orbit coupling.", "search": "The learned potential PET-MAD-S 1.6 proposed the structures: it dropped the atom on up to ten spots of each face (or of one, where they're alike) and put it at 16 random places in the sheet, all within 2.5 Å of the defect's middle, and relaxed 12 ways through, of which 1 had its minima relaxed in DFT. The minima and tops given here were then relaxed in rev-vdW-DF2, with every atom free and the cell fixed, the tops by a climbing elastic band. The atom was also dropped into the widest channel, and straight over the potential's best landing, in rev-vdW-DF2 itself. The path is the lowest over all those hops, which may be joined through copies by symmetry. Hops that looked far lower than the highest weren't climbed. No path was tried on which the atom stays behind in place of one of the sheet's, so a lower route may exist.", "lab_check": "The barriers are unchecked, as we found no measured one for a metal's passage through a known opening. Against related measurements, mostly on supported sheets or bulk crystals, r²SCAN+rVV10 missed two of our marks. Taking a top under the free atom's energy plus 0.3 eV as passable, it gave 4 of 5 reported outcomes (3 of them inferred with DFT's help), but not the only one that was blocked, Au at bilayer silica. For K on graphene it gave a binding 46% (0.46 eV) stronger, and a height just over 7% lower, than those on graphite, against marks of 25% and 7%. It met our marks on 6 bond lengths in graphene's holes (1.2% off on average; 4 are EXAFS fits of N-doped carbon powders) and on adatoms' sites and magnetism (5 of 6 right, but not Co's site).", "known_errors": "The search can miss a lower path or minimum. A second one, with other random starts and twice the effort, moved 5 of 58 random cases' barriers by over 0.1 eV: one down by 0.4 eV (53%), and four up by 8 to 14%. Another learned potential led DFT to a barrier over 0.1 eV lower in 2 of 27 (by 4 to 5%), and to such a deeper minimum in 1 of 28 (by 7% of its binding). Cells about twice as large moved 10 barriers by 0.05 eV on average (1.5% of their mean, but 45% of the smallest), and their binding energies by up to 7%, though the cases that depend most on the k-mesh weren't among them. In 4 cases VASP, on the same structures, differed by up to 0.02 eV in the barrier (at most 8%) and up to 0.13 eV in the binding energy (29% of that one).", "definitions": "A minimum counts if the guest has pulled none of the sheet's atoms from its place and lies within 3.3 Å of the defect's axis, or else only where no other was found. A landing is the lowest such one that an atom dropped from that side relaxed into, which can lie within the sheet, or at which the proposed paths stopped at over 2.1 Å from the middle on that side, if the way from there has the same top. A barrier is the path's top over that landing, so it leaves out the energy to get away again afterwards. The binding energy is the free atom's and the empty sheet's, less that of the deepest minimum that counts, which needn't lie on the path. A height is over the sheet's middle plane, as that lies about the atom. The solid metal is fcc Pd.", "empty_sheet": {"cell": "Nb16S30", "unstrained_lattice_constant_A": 3.332, "faces_are_alike": true, "widest_straight_channel_radius_to_the_nuclei_A": 1.89, "cell_moment_muB": {"rev-vdW-DF2": 0.0, "r²SCAN+rVV10": 1.86, "RPBE": 0.6}, "work_function_of_the_upper_face_eV": 6.1, "about": "This is the lowest form that was found from starts near the plain cut. One whose atoms have hopped to other sites could be lower.", "largest_move_as_the_opening_relaxed_A": 0.08}, "free_atom_moment_muB": {"rev-vdW-DF2": 0.0, "r²SCAN+rVV10": 0.0, "RPBE": 0.0}, "energies": {"barrier_from_above_eV": {"rev-vdW-DF2": 1.36, "r²SCAN+rVV10": 1.44, "RPBE": 1.59}, "binding_energy_eV": {"rev-vdW-DF2": 4.56, "r²SCAN+rVV10": 4.85, "RPBE": 3.55}, "top_over_the_free_atom_eV": {"rev-vdW-DF2": -3.2, "r²SCAN+rVV10": -3.41, "RPBE": -1.96}, "deepest_minimum_over_the_solid_metal_eV": {"rev-vdW-DF2": -0.54}, "top_over_the_solid_metal_eV": {"rev-vdW-DF2": 0.82}, "deepest_minimum_over_an_adatom_on_the_perfect_sheet_eV": {"rev-vdW-DF2": -1.26, "r²SCAN+rVV10": -1.56, "RPBE": -1.1}, "top_over_an_adatom_on_the_perfect_sheet_eV": {"rev-vdW-DF2": 0.11, "r²SCAN+rVV10": -0.11, "RPBE": 0.49}}, "agreement": {"barrier_from_above": "The 3 functionals span 0.23 eV (17% of rev-vdW-DF2's value), and agree on the sign.", "binding_energy": "The 3 functionals span 1.30 eV (29% of rev-vdW-DF2's value), and agree on the sign.", "top_over_the_free_atom": "The 3 functionals span 1.45 eV (45% of rev-vdW-DF2's value), and agree on the sign."}, "rates": {"about": "log₁₀ of the passages a second of an atom at the upper landing, by Arrhenius's law with an assumed, and not calculated, attempt frequency of 10¹³ per second. It leaves out getting away on the far side, and the atom's leaving by easier ways.", "at_100_C": {"rev-vdW-DF2": -5.4, "r²SCAN+rVV10": -6.4, "RPBE": -8.5, "spread_in_decades": 3.1}, "at_400_C": {"rev-vdW-DF2": 2.8, "r²SCAN+rVV10": 2.2, "RPBE": 1.1, "spread_in_decades": 1.7}}, "landing_from_above": {"height_A": 1.34, "nearest_neighbours_A": {"Nb": [2.56, 2.56, 2.57]}, "guest_hirshfeld_moment_muB": 0.0, "guest_bader_charge_e": -0.59, "largest_move_of_a_sheet_atom_A": 0.29, "cell_moment_muB": {"rev-vdW-DF2": 0.0, "r²SCAN+rVV10": 0.49, "RPBE": 0.0}, "work_function_of_the_upper_face_eV": 5.98}, "top_of_the_path": {"height_A": -0.01, "nearest_neighbours_A": {"Nb": [2.43, 2.44, 2.44]}, "guest_hirshfeld_moment_muB": 0.0, "guest_bader_charge_e": -0.72, "largest_move_of_a_sheet_atom_A": 0.69, "cell_moment_muB": {"rev-vdW-DF2": 0.0, "r²SCAN+rVV10": 1.03, "RPBE": 0.0}, "work_function_of_the_upper_face_eV": 6.03, "energy_of_bending_the_sheet_alone_eV": 1.01}, "path": {"about": "From above to below, in rev-vdW-DF2, without the finer mesh. Energies count from the landing from above, and the images' include the smearing's entropy.", "steps": [{"minimum_eV": 0.0, "height_A": 1.34, "nearest_neighbours_A": {"Nb": [2.56, 2.56, 2.57]}}, {"hop": "climbed", "top_eV": 1.36, "images_height_A": [1.34, 1.26, 0.68, -0.01, -0.56, -1.02, -1.29, -1.33], "images_eV": [0.0, 0.04, 0.73, 1.36, 0.89, 0.24, 0.03, 0.01], "images_cell_moment_muB": [0, 0, 0, 0, 0, 0, 0, 0]}, {"minimum_eV": 0.0, "height_A": -1.34, "nearest_neighbours_A": {"Nb": [2.56, 2.56, 2.57]}}], "crosses_this_far_from_the_axis_A": 0.0}, "structures": {"about": "Cartesian positions in Å, from rev-vdW-DF2, of the guest and of 24 of the sheet's atoms about its way.", "cell": [[13.329, 0.0, 0.0], [-6.664, 11.543, 0.0], [0.0, 0.0, 17.0]], "empty": ["Nb -1.64 0.95 0.00", "Nb -3.34 3.89 0.00", "S -1.66 2.81 1.55", "S -1.66 2.81 -1.55", "Nb 1.71 -4.84 0.00", "Nb 0.00 -1.89 0.00", "S 1.60 -2.84 1.55", "S 1.60 -2.84 -1.55", "Nb 1.64 0.94 0.00", "S 3.26 0.03 1.55", "S 3.26 0.03 -1.55", "Nb -0.01 3.82 0.00", "S 1.65 2.81 1.55", "S 1.65 2.81 -1.55", "Nb 3.32 -1.92 0.00", "Nb 5.05 0.94 0.00", "Nb 3.34 3.89 0.00", "Nb -5.04 0.94 0.00", "S -3.26 0.03 1.55", "S -3.26 0.03 -1.55", "Nb -1.69 -4.84 0.00", "Nb -3.31 -1.91 0.00", "S -1.61 -2.84 1.55", "S -1.61 -2.84 -1.55"], "landing_from_above": ["Pd -0.02 0.01 1.32", "Nb -1.89 1.09 -0.07", "Nb -3.36 3.81 -0.01", "S -1.66 2.87 1.57", "S -1.64 2.90 -1.62", "Nb 1.63 -4.82 0.00", "Nb 0.00 -2.17 -0.04", "S 1.66 -2.88 1.59", "S 1.68 -2.87 -1.60", "Nb 1.88 1.08 -0.02", "S 3.33 0.00 1.59", "S 3.32 -0.02 -1.60", "Nb 0.00 3.86 0.02", "S 1.66 2.88 1.59", "S 1.65 2.89 -1.60", "Nb 3.35 -1.94 0.03", "Nb 4.99 1.00 0.00", "Nb 3.37 3.82 0.00", "Nb -4.98 1.01 -0.01", "S -3.32 0.00 1.57", "S -3.34 -0.03 -1.62", "Nb -1.63 -4.83 0.00", "Nb -3.34 -1.93 0.02", "S -1.66 -2.87 1.59", "S -1.68 -2.87 -1.60"], "top_of_the_path": ["Pd -0.02 0.04 -0.01", "Nb -2.11 1.22 -0.43", "Nb -3.38 3.87 -0.09", "S -1.69 2.81 1.43", "S -1.64 3.07 -1.79", "Nb 1.66 -4.85 0.00", "Nb 0.00 -2.39 0.10", "S 1.72 -2.95 1.68", "S 1.68 -2.87 -1.55", "Nb 2.09 1.21 0.34", "S 3.47 -0.07 1.77", "S 3.27 0.02 -1.45", "Nb -0.01 3.89 -0.01", "S 1.64 3.05 1.74", "S 1.70 2.84 -1.47", "Nb 3.37 -1.95 0.07", "Nb 5.03 0.99 0.05", "Nb 3.39 3.86 0.07", "Nb -5.04 0.99 -0.08", "S -3.26 0.04 1.41", "S -3.49 -0.11 -1.80", "Nb -1.65 -4.86 0.03", "Nb -3.37 -1.94 -0.05", "S -1.75 -2.90 1.64", "S -1.66 -2.93 -1.59"]}, "run_times": ["relaxation with rev-vdW-DF2 in our DFT code (3 atoms): 11 s on 8 vCPUs (AMD EPYC).", "starting structures, relaxed by the learned potential PET-MAD-S 1.6 (46 atoms): 42 s on 4 vCPUs (AMD EPYC).", "rev-vdW-DF2 relaxations in our DFT code, with searches for lower electronic states, 23 runs (46 to 47 atoms): 75 to 554 s each on 16 vCPUs (AMD EPYC, Intel Xeon).", "a search for resting places and paths, by the learned potential PET-MAD-S 1.6 (47 atoms): 218 s on 8 vCPUs (AMD EPYC).", "rev-vdW-DF2 climbing elastic band in our DFT code, with a search for lower electronic states at its top (47 atoms): 341 s on 16 vCPUs (Intel Xeon).", "single points in our DFT code, with searches for lower electronic states, by rev-vdW-DF2, r²SCAN+rVV10, RPBE, 4 runs (1 to 47 atoms): 136 to 2,579 s each on 16 vCPUs (AMD EPYC, Intel Xeon).", "single points in our DFT code, with searches for lower electronic states, by rev-vdW-DF2 (46 atoms): 88 s on 16 vCPUs (Intel Xeon).", "rev-vdW-DF2 relaxation of the solid metal in our DFT code (1 atoms): 19 s on 8 vCPUs (AMD EPYC)."]}